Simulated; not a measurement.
{"formula": "NaLa(SO4)2", "space_group": "P-1", "property": "effective masses", "method": {"name": "r²SCAN without spin–orbit coupling or phonons, as the bare bands' conductivity masses, averaged over each edge's carriers at 300 K", "program": "The DFT code and BoltzTraP2 26.3.1"}, "notes": ["A carrier's mass is the harmonic mean over directions.", "The distance to the next band is the least at one k-point, among the states within 0.1 eV of the edge.", "A density-of-states mass gives the effective density of states at 300 K, and can lie under the conductivity mass where a band isn't parabolic.", "Values are capped at 50 mₑ. A heavier mass is only rough, and the interpolation's noise can make it far too light.", "Coordinates of k are in the reciprocal axes of the conventional cell.", "The remaining notes are on the crystal's structure and ground state.", "The gap in r²SCAN is typically 20 to 30% too narrow, by our tests."], "caution": "Some of these results are doubtful; see the notes after them.", "structure": {"cell": {"a": 6.449, "b": 6.757, "c": 7.083, "alpha": 87.47, "beta": 88.37, "gamma": 77.68}, "sites": [["Na", "2i", 0.0812, 0.211, 0.1514], ["La", "2i", 0.3787, 0.2719, 0.6769], ["S", "2i", 0.1219, 0.7018, 0.3382], ["S", "2i", 0.3953, 0.8003, 0.8241], ["O", "2i", 0.013, 0.6224, 0.186], ["O", "2i", 0.0389, 0.2374, 0.5106], ["O", "2i", 0.2208, 0.8699, 0.2703], ["O", "2i", 0.2291, 0.9786, 0.8718], ["O", "2i", 0.3037, 0.542, 0.4087], ["O", "2i", 0.2965, 0.6273, 0.7967], ["O", "2i", 0.4398, 0.2515, 0.0313], ["O", "2i", 0.5019, 0.1365, 0.3548]], "relaxed_in": "r²SCAN", "starting_structure": "a calculated one from the Materials Project"}, "values": {"electron_mass_mₑ": "over 50", "electron_masses_by_direction_mₑ": {"at 7° from the normal to the ac plane": "over 50", "at 7° from a": "over 50", "at 2° from c": "over 50"}, "electron_density_of_states_mass_mₑ": 45, "effective_density_of_conduction_states_at_300_K_per_cm3": 7.6e+21, "conduction_bottom_at": "near k = (0.25, −0.24, 0.13)", "distance_to_the_next_conduction_band_eV": 0.0, "hole_mass_mₑ": 6.3, "hole_masses_by_direction_mₑ": {"along b": 2.6, "at 11° from [101]": 11, "at 8° from [10−1]": "over 50"}, "hole_density_of_states_mass_mₑ": 8.6, "effective_density_of_valence_states_at_300_K_per_cm3": 6.3e+20, "valence_top_at": "zone-boundary point k = (0.5, 0, 0.5)", "distance_to_the_next_valence_band_eV": 0.06}, "ground_state": {"method": "r²SCAN", "program": "dft", "energy_above_hull_meV_per_atom": 0, "magnetic_order": "none"}, "notes_on_the_results": {"notes": ["The conduction band comes within 0.02 eV of its bottom at the zone-boundary point k = (0.5, 0, 0.5) too.", "Electrons, whose edge lies at a point near k = (0.25, −0.24, 0.13): 89 mₑ at 7° from the normal to the ac plane, 230 at 7° from a and 420 at 2° from c, with a harmonic mean of 170. Their band comes within 0.02 eV of that edge at the zone-boundary point k = (0.5, 0, 0.5), where the gap counts as direct. Their density-of-states mass, with all bands and valleys, is 45.0 mₑ. At the edge's own wavevector, the next band lies 0.04 eV higher. Among the states within 0.1 eV of the edge, that vertical distance falls to zero.", "Holes, whose edge lies at the zone-boundary point k = (0.5, 0, 0.5): 2.63 mₑ along b, 11.0 at 11° from [101] and 140 at 8° from [10−1], with a harmonic mean of 6.28. Their density-of-states mass, with all bands and valleys, is 8.58 mₑ. At the edge's own wavevector, the next band lies 0.23 eV lower. Among the states within 0.1 eV of the edge, that vertical distance falls to about 0.06 eV.", "A check of the slopes at some points suggests that the interpolation makes the electrons about 9% too heavy.", "The remaining notes are on the crystal's structure and ground state.", "Learned potentials relaxed some other structures of this formula and put them higher, and DFT didn't calculate them, so one may still be lower."], "on_the_method": {"known_error": "We have no test on bands as narrow as its electrons' and holes', whose masses depend strongly on the functional, and whose real carriers often hop as small polarons."}}, "run_times": {"this_property": ["r²SCAN single point with band energies, 4 runs (24 atoms, 36 k-points): from 16 s (bands at 92 k-points) to 28 s (bands at 320 k-points) on 16 vCPUs (AMD EPYC), summing to 91 s.", "r²SCAN single point with band energies (24 atoms, 36 k-points, bands at 1 k-point): 15 s on 4 vCPUs (AMD EPYC).", "BoltzTraP2, band interpolation and Boltzmann transport (24 atoms, 21 bands, 357 irreducible k-points): 10 s on 4 vCPUs (AMD EPYC).", "Together these used 26 vCPU-minutes."]}}